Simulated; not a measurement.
{"material": "Pnma PtGe(001) on R32 Ni₃S₂(10-11)", "family": "joints between two conductors", "design": {"substrate": "Ni3S2", "film": "PtGe", "fit": 1}, "method": "One abrupt interface between two stoichiometric slabs in vacuum, at 0 K, with the film strained to the substrate. Indices are on the axes of each space group's standard setting. Each crystal was relaxed beforehand in r²SCAN+rVV10 in VASP. The learned potential PET-MAD ranked its faces and endings, and with D3 chose the arrangement, and but for magnetic metals and some other magnets set the film's thinning and inner displacements and each slab's far face, which DFT holds as they are. r²SCAN+rVV10 in our DFT code (PAW, 480 eV, dipole correction) relaxed up to 6 Å on each side of the interface, and the same atoms of each slab alone, for up to three pairs of endings. The values are those of the pair with the highest work of separation less the cost of its two cuts, which is the potential's less what the bare slabs gain in DFT.", "check_against_measurements": {"summary": "The works were compared with published values for 30 pairs. The 6 pairs of solid elements, whose values rest on estimated surface energies, were 0.27 J/m² off (root mean square), but the 24 of a metal on a carbide, nitride or boride, mostly measured as liquid drops and then raised by 28% (the median by which the solid metals' calculated surface energies exceed their liquids' measured surface tensions), were 1.3 J/m² too high on average, and their differences hardly beat predicting none (1.15 against 1.26 J/m²). The work functions of 41 faces, nearly all of elements, were 0.31 eV off, and 0.11 eV too low on average. Works between other compounds, and the distance, are unchecked. About a fifth of the library was added after this comparison: most of its magnets, ordered alloys and semimetals, every crystal of over 24 atoms, and those with Pr, Nd or a noble gas.", "properties": {"work of separation": {"bar": "missed, with an error in a change of 1.18 J/m², against a bar of 0.45 and 1.44 for predicting no change", "least_change_taken_as_resolved": "1.45 J/m²"}, "contact potential": {"bar": "missed, with an error in a change of 0.41 eV, against a bar of 0.30 and 0.82 for predicting no change", "least_change_taken_as_resolved": "0.45 eV"}}}, "warnings": ["Nothing tests how far the two crystals would react in time, or whether this interface could be grown. Other faces, endings or oxygen contents can give very different values."], "substrate": {"formula": "Ni3S2", "space_group": "R32", "lattice_lengths_A": [5.659, 5.659, 7.032], "face": "(10-11)", "cells_in_the_ending": 1, "outer_planes_before_relaxing": "NiS, Ni at 1.0 Å, NiS at 2.0 Å", "on_the_relaxed_bare_face": "each element's outermost atom lies at a depth of 0.0 Å for S and 0.1 Å for Ni", "bare_work_function_eV": 4.7}, "film": {"formula": "PtGe", "space_group": "Pnma", "lattice_lengths_A": [5.757, 3.713, 6.092], "face": "(001)", "cells_in_the_ending": 1, "outer_planes_before_relaxing": "Ge, Pt at 0.6 Å, Pt at 1.3 Å, Ge at 2.0 Å", "on_the_relaxed_bare_face": "each element's outermost atom lies at a depth of 0.0 Å for Ge and 1.0 Å for Pt", "note": "The lattice lengths are the unstrained crystal's, and the bare levels the strained film's.", "bare_work_function_eV": 4.77}, "fit": "3 cells of PtGe(001) on 4 of Ni₃S₂(10-11), with [100] along [10-1-2], in 64.7 Å² and 108 atoms; the film is strained by +1.6% and −0.7% in the plane and −0.3% along its normal", "values": {"work_of_separation_J_per_m2": 1.45, "shortest_distance_across_A": 2.33, "contact_potential_eV": 0.06}, "standard_errors": {}, "definitions": {"work_of_separation_J_per_m2": "The energy to part the interface into two relaxed slabs, with the film still strained.", "shortest_distance_across_A": "The shortest distance between an atom of the substrate and one of the film.", "contact_potential_eV": "The film's work function less the substrate's, on the bare faces that join."}, "search": ["the learned potential PET-MAD, with D3's dispersion, relaxed 32 placings, and has a work of separation of 1.57 J/m² for this one", "Ni₃S₂ ends, before relaxing and in one cell of its face, in NiS, Ni at 1.0 Å, NiS at 2.0 Å", "PtGe ends, before relaxing and in one cell of its face, in Ge, Pt at 0.6 Å, Pt at 1.3 Å, Ge at 2.0 Å"], "other_endings": [], "bonding": "shortest distance across 2.33 Å (Ge–S, the film's atom first); contacts within 1.17 times their covalent radii and 0.7 Å of both atoms' shortest: Ge–S 1.5 per nm² at 2.33 Å, Ge–Ni 6.2 per nm² at 2.34–2.46 Å, Pt–S 3.1 per nm² at 2.60–2.69 Å, Pt–Ni 4.6 per nm² at 2.67–2.81 Å", "structure": {"cell_A": [[4.06, 4.021, 0.0], [-7.965, 8.042, 0.0], [0.0, 0.0, 36.0]], "symbols": "Ni S Ni S Ni Ni S Ni S Ni Ni S Ni S Ni Ni S Ni S Ni Ni S Ni S Ni Ni S Ni S Ni Ni S Ni S Ni Ni S Ni S Ni Ni S Ni S Ni Ni S Ni S Ni Ni S Ni S Ni Ni S Ni S Ni Ge Pt Pt Ge Ge Pt Pt Ge Ge Pt Pt Ge Ge Pt Pt Ge Ge Pt Pt Ge Ge Pt Pt Ge Ge Pt Pt Ge Ge Pt Pt Ge Ge Pt Pt Ge Ge Pt Pt Ge Ge Pt Pt Ge Ge Pt Pt Ge", "substrate_atoms": 60, "positions_from_the_learned_potential_A": [[-0.97, 4.24, 6.69], [-2.97, 5.07, 6.56], [-2.88, 7.09, 7.55], [-0.86, 7.12, 8.58], [-3.86, 5.13, 8.65], [-0.93, 4.07, 10.58], [-2.92, 5.06, 10.63], [-2.89, 7.05, 11.61], [-0.9, 7.08, 12.61], [-3.96, 5.06, 12.65], [-1.02, 4.01, 14.52], [-3.01, 5.0, 14.66], [-2.96, 7.01, 15.68], [-0.98, 7.1, 16.69], [-0.26, 5.02, 16.66], [-0.93, 8.26, 6.69], [-2.93, 9.09, 6.56], [-6.91, 7.09, 7.55], [-4.88, 7.12, 8.58], [-3.82, 9.15, 8.65], [-0.89, 8.09, 10.58], [-2.88, 9.08, 10.63], [-6.91, 7.05, 11.61], [-4.91, 7.07, 12.59], [-3.91, 9.09, 12.63], [-0.97, 8.06, 14.65], [-2.98, 9.03, 14.67], [-2.94, 11.03, 15.62], [-5.0, 6.9, 16.5], [-3.9, 4.96, 16.81], [-4.95, 8.26, 6.69], [1.02, 1.05, 6.56], [1.1, 3.07, 7.55], [3.12, 3.1, 8.58], [0.12, 1.11, 8.65], [-4.91, 8.09, 10.58], [-6.9, 9.08, 10.63], [1.09, 3.03, 11.61], [-4.88, 11.09, 12.59], [0.04, 1.05, 12.62], [-4.99, 8.03, 14.58], [-6.95, 9.05, 14.61], [1.07, 3.03, 15.7], [3.11, 3.09, 16.68], [-4.07, 9.08, 16.7], [3.05, 4.24, 6.69], [1.05, 5.07, 6.56], [-2.92, 3.07, 7.55], [-0.9, 3.1, 8.58], [0.16, 5.13, 8.65], [3.09, 4.07, 10.58], [1.11, 5.06, 10.63], [-2.93, 3.03, 11.61], [-0.93, 3.03, 12.56], [0.07, 5.08, 12.62], [3.03, 4.03, 14.58], [1.0, 4.99, 14.64], [1.0, 6.96, 15.63], [-1.04, 2.93, 16.39], [-0.02, 1.05, 16.6], [1.84, 5.98, 29.44], [-0.65, 6.17, 28.69], [-2.73, 4.12, 28.23], [-0.19, 3.97, 27.63], [0.09, 6.91, 26.43], [-1.42, 2.76, 25.81], [0.6, 4.77, 25.16], [-1.97, 4.87, 24.53], [1.87, 6.04, 23.41], [-0.71, 6.14, 22.76], [-2.76, 4.13, 22.13], [-0.16, 3.99, 21.52], [0.07, 6.87, 20.31], [-1.5, 2.72, 19.86], [0.52, 4.65, 19.21], [-2.0, 4.61, 18.29], [-0.82, 8.66, 29.44], [-3.31, 8.85, 28.69], [-5.38, 6.8, 28.23], [-2.85, 6.65, 27.63], [-2.57, 9.59, 26.43], [-4.07, 5.44, 25.81], [-2.05, 7.45, 25.16], [-4.62, 7.55, 24.53], [-0.78, 8.69, 23.42], [-3.35, 8.82, 22.76], [-5.33, 6.77, 22.16], [-2.82, 6.67, 21.45], [-2.54, 9.63, 20.31], [-4.02, 5.4, 19.61], [-2.09, 7.48, 19.21], [-4.59, 7.7, 18.66], [-3.47, 11.34, 29.44], [2.0, 3.49, 28.69], [-0.08, 1.44, 28.23], [-5.5, 9.34, 27.63], [2.74, 4.23, 26.43], [-6.73, 8.12, 25.81], [-4.71, 10.13, 25.16], [0.69, 2.19, 24.53], [-3.42, 11.38, 23.41], [1.95, 3.47, 22.81], [-0.07, 1.43, 22.16], [-5.41, 9.46, 21.48], [2.69, 4.25, 20.37], [-6.7, 8.09, 19.92], [-4.75, 10.22, 19.14], [0.62, 2.08, 18.57]], "relaxed_positions_A": [[-0.97, 4.24, 6.69], [-2.97, 5.07, 6.56], [-2.88, 7.09, 7.55], [-0.86, 7.12, 8.58], [-3.86, 5.13, 8.65], [-0.93, 4.07, 10.58], [-2.92, 5.06, 10.63], [-2.89, 7.05, 11.61], [-0.9, 7.08, 12.62], [-3.95, 5.07, 12.65], [-1.02, 4.01, 14.52], [-3.01, 5.02, 14.67], [-2.93, 7.02, 15.69], [-0.98, 7.09, 16.73], [-0.21, 5.01, 16.67], [-0.93, 8.26, 6.69], [-2.93, 9.09, 6.56], [-6.91, 7.09, 7.55], [-4.88, 7.12, 8.58], [-3.82, 9.15, 8.65], [-0.89, 8.09, 10.58], [-2.88, 9.08, 10.63], [-6.91, 7.05, 11.61], [-4.91, 7.07, 12.58], [-3.9, 9.09, 12.63], [-0.96, 8.08, 14.66], [-2.97, 9.03, 14.67], [-2.93, 11.03, 15.62], [-5.0, 6.91, 16.51], [-3.91, 4.98, 16.87], [-4.95, 8.26, 6.69], [1.02, 1.05, 6.56], [1.1, 3.07, 7.55], [3.12, 3.1, 8.58], [0.12, 1.11, 8.65], [-4.91, 8.09, 10.58], [-6.9, 9.08, 10.63], [1.09, 3.03, 11.61], [-4.87, 11.09, 12.6], [0.05, 1.05, 12.62], [-4.98, 8.04, 14.59], [-6.94, 9.06, 14.61], [1.1, 3.02, 15.69], [3.12, 3.1, 16.73], [-4.01, 9.08, 16.73], [3.05, 4.24, 6.69], [1.05, 5.07, 6.56], [-2.92, 3.07, 7.55], [-0.9, 3.1, 8.58], [0.16, 5.13, 8.65], [3.09, 4.07, 10.58], [1.11, 5.06, 10.63], [-2.93, 3.03, 11.61], [-0.93, 3.04, 12.56], [0.08, 5.08, 12.62], [3.04, 4.05, 14.58], [1.01, 5.01, 14.65], [1.01, 6.98, 15.67], [-1.01, 2.96, 16.39], [-0.03, 1.06, 16.59], [1.86, 6.0, 29.46], [-0.63, 6.19, 28.7], [-2.7, 4.14, 28.25], [-0.17, 3.99, 27.64], [0.11, 6.93, 26.44], [-1.39, 2.77, 25.82], [0.63, 4.79, 25.18], [-1.94, 4.88, 24.54], [1.88, 6.05, 23.43], [-0.73, 6.12, 22.77], [-2.77, 4.1, 22.12], [-0.16, 4.0, 21.52], [0.09, 6.89, 20.27], [-1.46, 2.72, 19.86], [0.54, 4.66, 19.21], [-1.98, 4.59, 18.3], [-0.79, 8.68, 29.46], [-3.28, 8.87, 28.7], [-5.36, 6.82, 28.25], [-2.82, 6.67, 27.64], [-2.54, 9.61, 26.44], [-4.05, 5.45, 25.82], [-2.03, 7.47, 25.18], [-4.6, 7.56, 24.54], [-0.76, 8.68, 23.44], [-3.36, 8.81, 22.77], [-5.33, 6.74, 22.17], [-2.78, 6.71, 21.42], [-2.51, 9.64, 20.31], [-3.98, 5.43, 19.63], [-2.04, 7.55, 19.15], [-4.59, 7.69, 18.67], [-3.45, 11.36, 29.46], [2.03, 3.51, 28.7], [-0.05, 1.46, 28.25], [-5.48, 9.35, 27.64], [2.77, 4.25, 26.44], [-6.7, 8.13, 25.82], [-4.68, 10.15, 25.18], [0.71, 2.2, 24.54], [-3.39, 11.38, 23.43], [1.94, 3.46, 22.81], [-0.08, 1.41, 22.18], [-5.4, 9.46, 21.5], [2.72, 4.26, 20.34], [-6.68, 8.11, 19.94], [-4.7, 10.21, 19.15], [0.65, 2.07, 18.59]], "largest_force_eV_per_A": 0.019}, "run_times": ["structure search with the learned potential PET-MAD and D3 (108 atoms): 99 s on 16 vCPUs (AMD EPYC).", "r²SCAN+rVV10 relaxation of a slab in our DFT code, 3 runs (48 to 108 atoms): 83 to 294 s each on 16 vCPUs (AMD EPYC, Intel Xeon).", "r²SCAN+rVV10 single point of a slab in our DFT code, 3 runs (48 to 108 atoms): 72 to 352 s each on 16 vCPUs (Intel Xeon)."]}